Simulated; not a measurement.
{"formula": "Y(OH)2I", "space_group": "P2_1/m", "property": "effective masses", "method": {"name": "r²SCAN+rVV10 without spin–orbit coupling or phonons, as the bare bands' conductivity masses, averaged over each edge's carriers at 300 K", "program": "The DFT code and BoltzTraP2 26.3.1", "known_error": "In our tests against HSE06 with spin–orbit coupling, r²SCAN's mean masses were 8% off for the electrons of 12 semiconductors and 13% off for the holes of nine, which were mostly too light."}, "notes": ["The layers lie in the ab plane.", "A carrier's mass is the harmonic mean over directions.", "The distance to the next band is the least at one k-point, among the states within 0.1 eV of the edge.", "Spin–orbit coupling on its heavy atoms can change the masses markedly.", "The remaining notes are on the crystal's structure and ground state.", "The gap in r²SCAN+rVV10 is typically 20 to 30% too narrow, by our tests.", "With spin–orbit coupling a gap in r²SCAN+rVV10 is usually too narrow, so it needn't be nearer the real one than the gap without."], "values": {"electron_mass_mₑ": 1.4, "electron_masses_by_direction_mₑ": {"at 17° from the normal to the ab plane": 0.75, "along b": 2.4, "at 17° from a": 3.2}, "electron_mass_within_layers_mₑ": 2.4, "electron_density_of_states_mass_mₑ": 1.7, "effective_density_of_conduction_states_at_300_K_per_cm3": 5.6e+19, "conduction_bottom_at": "Γ", "distance_to_the_next_conduction_band_eV": 0.57, "hole_mass_mₑ": 0.65, "hole_masses_by_direction_mₑ": {"along b": 0.25, "at 8° from a": 1.9, "at 8° from the normal to the ab plane": 5.4}, "hole_mass_within_layers_mₑ": 0.45, "hole_density_of_states_mass_mₑ": 1.2, "effective_density_of_valence_states_at_300_K_per_cm3": 3.5e+19, "valence_top_at": "Γ", "distance_to_the_next_valence_band_eV": 0.25}, "structure": {"cell": {"a": 6.316, "b": 3.781, "c": 7.486, "beta": 107.18}, "sites": [["Y", "2e", 0.2165, 0.25, 0.4087], ["O", "2e", 0.0482, 0.25, 0.6439], ["O", "2e", 0.6085, 0.25, 0.4301], ["H", "2e", 0.1412, 0.25, 0.7728], ["H", "2e", 0.6146, 0.25, 0.3023], ["I", "2e", 0.7168, 0.25, 0.9153]], "relaxed_in": "r²SCAN+rVV10", "starting_structure": "a calculated one, made by putting other elements into a structure from the Materials Project or the Crystallography Open Database and relaxing it with the learned potential PET-OMat"}, "ground_state": {"method": "r²SCAN+rVV10", "program": "dft", "energy_above_hull_meV_per_atom": 2, "magnetic_order": "none"}, "run_times": {"this_property": ["r²SCAN+rVV10 single point with band energies, 5 runs (12 atoms, 48 k-points): from 3 s (bands at 88 k-points) to 18 s (bands at 320 k-points) on 16 vCPUs, summing to 44 s.", "BoltzTraP2, band interpolation and Boltzmann transport (12 atoms, 3 bands, 599 irreducible k-points): 4 s on 4 vCPUs (Intel Xeon).", "Together these used 12 vCPU-minutes."]}}